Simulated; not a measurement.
{"film": "amorphous InGaZnO₄ of low density (4.75 g/cm³)", "defect": "one added H", "method": "Plane-wave PAW DFT in VASP 6.6.1, with the potentials In_d, Ga_d_GW, Zn, O and H, at 450 eV, in a periodic amorphous cell of about 72 metal atoms, made self-consistent at the one k-point (¼, ¼, ¼). Each run begins with a rough one in PBEsol, which in a charged cell gives a BRMIX warning, as it starts from neutral atoms. Every run is a single point at a structure that r²SCAN relaxed in our DFT code, in a cell that a learned potential had quenched. A defect's structure is a minimum from a search about one site. It needn't be the lowest there, nor its charge the stable one. The cell has one defect for about 100 O, and a uniform background cancels any charge. Its O are matched to the perfect film's by the least movement, which also names any vacant site, and a distance from the defect is from the nearest of that site and its H. r²SCAN and LAK are meta-GGAs, and HSE06 is a screened hybrid. A shift is a core electron's binding energy, as XPS sees it, less its element's mean in the perfect cell. An initial-state shift has no hole, and is that of the depth of r²SCAN's 1s level, for the metals too. A shift with the hole comes from the cost in total energy of taking an electron from one atom's O 1s, In 3d, Ga 2p or Zn 2p shell and out of the cell, while the valence electrons relax, without spin, and the atoms and the other core electrons are held. That cost less the 1s level's depth is set against its mean over eight O, or two atoms of that metal, drawn at random from the perfect cell, and the difference is added to the initial-state shift. A defect's cell is aligned with the perfect one on the levels of the half of the atoms that lie furthest from the defect. The atoms described are any hydroxyl's O, the nearest metal to any H on metal and, where electrons are trapped, the nearby metal or pair of metals whose spheres gain most s electrons in r²SCAN. Beside an H, those must also match the metals that hold the electrons in our DFT code. If that leaves no O or no metal, the most changed one is added, which is that within 4 Å whose 1s level the defect moves most, up or down. In, Ga and Zn count as bonded to O within 2.65, 2.35 and 2.5 Å, and to H within 2.45, 2.2 and 2.25, and H to O within 1.3.", "film's_making": "The film is modelled by 8 cubic, periodic and stoichiometric cells of 168 atoms, with no surface and no hydrogen of their own. A learned potential cooled each from a melt, at 10 K/ps from 1,900 to 700 K, in a swollen box that it then released, which left it less dense, with wider voids. r²SCAN relaxed the cells to zero pressure, though a cube keeps a shear stress of about 1 GPa, and aged them: it put a vacancy (neutral, and +2) or a proton at each O, or a hydride beside each metal atom, relaxed, undid that and relaxed again, and kept any form that was over 0.04 eV lower with no O–O or metal–metal bond. A wider search can still find lower ones. A sputtered or ALD film isn't made so, and its structure may differ.", "known_errors": "An initial-state shift can have the wrong sign beside a defect: in our first 450 or so defects, r²SCAN's hole added 0.4 to 1.0 eV at a hydroxyl, and took 0.3 to 1.0 eV from a metal with trapped electrons, 0.2 ± 0.1 from a hydride's metal and 0.1 ± 0.2 from an O beside a vacancy. Beside a charged defect that was alone, with no free carriers, the shifts would be roughly 0.2 eV higher for each positive charge and lower for each negative one, which can be 100% of them, and that isn't added. The few drawn atoms leave the zero of the shifts with a hole unsure by about 0.04 eV, or 8% of a shift of 0.5 eV. In five defects' cells, a cutoff of 600 eV or four k-points moved r²SCAN's shifts by at most 0.01 eV, or 2% of their mean size. Between gases, such shifts were within about 5% of those of PySCF with all electrons, though each metal had only two or three gases. No larger cell was tried, and no second code has repeated a film.", "lab_check": "Against hydroxyls' measured O 1s shifts in eight crystalline hydroxides and oxyhydroxides, r²SCAN's were 14% (0.16 eV) off on average, mostly too small, which passes our bar of 25%. LAK's and HSE06's were 12% off. In amorphous InGaZnO₄, ZnGa₂O₄ and ZnAl₂O₄, seven separations of O 1s from a metal's line, less the same in that metal's own oxide, were 92% (0.23 eV) off in r²SCAN, which misses that bar, though the sources themselves scatter by 0.1 to 0.3 eV. The shifts of metal–metal bonds in GaSe and InSe had the right sign and were 33% too small, but are too few for a test. No shift at a vacancy or a hydride was checked.", "series": "XPS shifts: added H atoms in amorphous InGaZnO₄ of low density (4.75 g/cm³)", "cell": {"name": "cell 6, site 102", "atoms_with_no_defect": "In24 Ga24 Zn24 O96", "side_Å": 13.84, "film's_density_g/cm³": 4.75}, "charge": "−1", "hydrogen_is": "H on metal", "atoms_within_4_Å_of_the_defect_or_described_below,_by_their_numbers_in_this_cell,_xyz_in_Å": "H 168: 0.00 0.00 0.00; Ga 34: 0.24 -1.53 -0.11; O 75: -2.71 0.10 0.35; O 140: 1.61 1.35 -1.85; O 102: -1.24 -2.44 0.65; O 121: 1.77 -2.02 0.89; O 136: -0.12 2.42 1.46; In 6: 1.18 2.66 -0.11; O 131: 0.69 -2.24 -1.73; Zn 54: -1.98 -0.98 1.93; O 107: 2.65 1.19 0.55; In 4: -2.13 2.03 0.96; Zn 69: 0.24 0.70 -3.01; Ga 40: -2.80 -0.15 -1.43; O 73: -1.51 -0.23 -2.81; Zn 63: 0.02 1.22 3.05; O 80: -1.98 2.41 -1.13; Ga 45: 3.16 0.73 -1.17; O 154: 1.59 0.05 3.14; O 123: -1.93 0.94 2.81; Ga 36: 3.05 0.52 2.21; O 72: -0.61 -1.88 3.31; O 129: 3.52 -1.11 -1.30; In 11: 1.42 -2.11 3.00", "about_this_form": ["This form is a minimum in r²SCAN, but not in HSE06. Relaxing it in HSE06 in our DFT code led to another structure, with a move of 1.1 Å and a formation energy about 0.2 eV lower. All values here, HSE06's included, are at r²SCAN's structure.", "This form came from a search for H on metal, which usually isn't the lowest at this charge: in r²SCAN a hydroxyl beside a metal–metal bond is often lower.", "The film doesn't go back once this defect is undone, so its changes include a lasting rearrangement."], "atoms": [{"line": "O 1s of atom 107", "is": "the most changed O within 4 Å", "neighbours_(and_how_many_O_each_metal_has)": "Ga at 1.83 Å (4 O), Ga at 1.85 Å (4 O), In at 2.18 Å (5 O), In at 2.40 Å (6 O)", "from_the_defect_Å": 2.96, "in_the_perfect_film": "Ga at 1.89 Å (4 O), Ga at 1.91 Å (4 O), In at 2.15 Å (5 O), In at 2.34 Å (5 O)", "moved_from_there_Å": 0.52, "initial-state_shift_in_r²SCAN_eV": -0.25, "of_which_the_change_from_the_perfect_film_eV": -0.65, "shift_with_the_hole_eV": {"r²SCAN": -0.01, "LAK": 0.0, "HSE06": 0.01}}, {"line": "Ga 2p of atom 34", "is": "the nearest metal to an H on metal", "neighbours": "O at 1.83, 1.89 and 1.90 Å; H at 1.55 Å; nearest metal Zn at 3.06 Å", "from_the_defect_Å": 1.55, "in_the_perfect_film": "O at 1.85, 1.85, 1.88 and 1.88 Å; nearest metal Zn at 3.20 Å", "moved_from_there_Å": 0.24, "initial-state_shift_in_r²SCAN_eV": -0.09, "of_which_the_change_from_the_perfect_film_eV": -0.15, "shift_with_the_hole_eV": {"r²SCAN": -0.24, "LAK": -0.22, "HSE06": -0.26}}], "other_atoms_within_4_Å": {"columns": "the atom (and its neighbours), its distance from the defect in Å, its initial-state shift in r²SCAN, and the change in that from the perfect film, in eV", "rows": ["O 75 (InGaZn) 2.74 -0.64 -0.06", "O 140 (InGaZn) 2.80 -0.32 -0.17", "O 102 (In2GaZn) 2.81 0.02 -0.17", "O 121 (InGa2Zn, was InGa2) 2.83 0.15 0.09", "O 136 (In2Zn) 2.83 -0.32 0.06", "In 6 (5 O) 2.91 -0.40 -0.31", "O 131 (In2Ga, was In2GaZn) 2.91 -0.36 -0.32", "Zn 54 (5 O) 2.93 -0.34 -0.06", "In 4 (5 O) 3.10 -0.30 -0.03", "Zn 69 (4 O) 3.10 -0.49 -0.07", "Ga 40 (4 O) 3.15 -0.30 -0.07", "O 73 (InGaZn2) 3.20 0.02 -0.01", "Zn 63 (4 O) 3.29 -0.15 0.07", "O 80 (In3) 3.32 -0.40 -0.10", "Ga 45 (4 O) 3.45 0.04 -0.23", "O 154 (InGaZn) 3.51 -0.24 0.03", "O 123 (In2Zn2) 3.54 -0.21 -0.02", "Ga 36 (4 O) 3.81 -0.22 -0.22", "O 72 (In2Zn2) 3.85 -0.55 -0.03", "O 129 (In2Ga2) 3.91 0.88 -0.18", "In 11 (5 O) 3.93 -0.45 -0.01"]}, "initial-state_shifts_in_r²SCAN_of_the_cell's_96_O": {"mean_change_from_the_perfect_film_of_the_13_within_4_Å_eV": -0.12, "greatest_eV": {"here": 0.88, "at_the_same_sites_in_the_perfect_film": 1.05}, "number_over_+0.8_eV": {"here": 1, "at_the_same_sites_in_the_perfect_film": 2}}, "rough_addition_to_the_shifts_beside_the_defect_if_it_were_alone,_with_no_background_or_free_carriers,_as_a_point_charge_in_the_film's_calculated_static_permittivity_eV": -0.3, "mean_seconds_for_one_hole_on_16_vCPUs,_with_the_last_two_starting_from_r²SCAN's_orbitals": {"the start in PBEsol": 232, "r²SCAN": 410, "LAK": 555, "HSE06": 2462}, "run_times": ["r²SCAN ground state, with core levels and field gradients, in VASP, 2 runs (168 to 169 atoms): 855 to 1,453 s each on 16 vCPUs (AMD EPYC, Intel Xeon).", "single points with a core hole in r²SCAN, then LAK, then HSE06, in VASP, 2 runs (169 atoms): 3,075 to 4,247 s each on 16 vCPUs (Intel Xeon).", "LAK ground state, with core levels and field gradients, in VASP (169 atoms): 789 s on 16 vCPUs (Intel Xeon).", "HSE06 ground state, with core levels and field gradients, in VASP (169 atoms): 2,472 s on 16 vCPUs (Intel Xeon)."]}